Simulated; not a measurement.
{"formula": "Cu2GeO4", "space_group": "I4_1/amd", "property": "core-level binding energy in X-ray photoemission", "of": {"line": "Ge 3d5/2"}, "method": {"name": "HSE06 without the valence electrons' spin–orbit coupling, with a core electron taken out of one atom in a supercell of 112 atoms, and the valence electrons relaxed (ΔSCF)", "program": "dft", "known_error": "In our tests without moments, this calculation in HSE06 put 15 measured lines of elements past Ti too low by 0.4 to 2.8 eV, so only differences between one element's crystals should be set against measurements."}, "notes": ["The spins were started in the crystal's antiferromagnetic order.", "Counted from the valence band's top, an energy tells as much of that top as of the atom's charge, and a spectrum that is counted from the Fermi level would lie higher.", "The energies are the calculation's own, with no measured line to set their scale. In the supercell, the DFT code's search for a lower state of the electrons was off. Satellites, vibrations and surfaces are left out.", "The remaining notes are on the crystal's structure and ground state.", "r²SCAN can choose the wrong magnetic order, or give one to a crystal that really has none."], "caution": "The crystal's structure or ground state is in some doubt; see the notes after the results.", "values": {"binding_energy_from_the_valence_band_top_eV": 28.74, "counted_from": "the valence band's top"}, "structure": {"origin_choice": 2, "cell": {"a": 5.557, "c": 9.805}, "sites": [["Cu", "8c", 0, 0, 0], ["Ge", "4b", 0, 0.25, 0.375], ["O", "16h", 0, 0.0094, 0.73]], "relaxed_in": "r²SCAN", "starting_structure": "a calculated one from the Materials Project"}, "ground_state": {"method": "r²SCAN", "program": "dft", "energy_above_hull_meV_per_atom": 42, "magnetic_order": "antiferromagnetic"}, "notes_on_the_results": {"notes": ["The same calculation in plain r²SCAN gives 30.62 eV. Part of that difference is the core's own, and alike in all of the element's crystals.", "The hole leaves the supercell charged. The DFT code adds 0.37 eV for its periodic images, with the electrons' permittivity of 4.1 to 6.0 that it gives in PBEsol+U.", "The remaining notes are on the crystal's structure and ground state.", "Without a U, the gap in r²SCAN of a compound with moments on an open d shell can be several times too narrow."]}, "run_times": {"this_property": ["HSE06 single point (28 atoms, 32 k-points, spin-polarised): 93 s on 16 vCPUs (AMD EPYC).", "PBEsol+U DFPT permittivity and Born charges with their ground state (28 atoms, 60 k-points, 160-point k-mesh for the field's response in a reduced basis, spin-polarised): 8.9 min on 16 vCPUs (AMD EPYC).", "pydefect, image-charge correction: 2 s on 4 vCPUs (Intel Xeon).", "HSE06 ΔSCF core-level binding energy from a ground state and a core-hole run (112 atoms, 2×2×2 k-mesh, spin-polarised): 57 min on 32 vCPUs (AMD EPYC).", "r²SCAN single point (28 atoms, 32 k-points, spin-polarised): 53 s on 4 vCPUs (AMD EPYC).", "r²SCAN ΔSCF core-level binding energy from a ground state and a core-hole run (112 atoms, 2×2×2 k-mesh, spin-polarised): 7.5 min on 16 vCPUs (AMD EPYC).", "Together these used 35 vCPU-hours."]}}